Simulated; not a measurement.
{"material": "Al0.67Sc0.33N with Hf on 12.5% of the cation sites and compensating vacancies on 4.17% of the cation sites, stress-free", "wanted": "its permittivity, stiffness and piezoelectric constants", "series": ["Wurtzites with 6 Hf on cation sites and 2 cation vacancies, in a cell of 48 formula units, stress-free: the host changes", "Al0.67Sc0.33N with 3n Hf on cation sites and n cation vacancies, in a cell of 48 formula units, stress-free: the number n changes", "Al0.67Sc0.33N with 6 X on cation sites and 2 cation vacancies, in a cell of 48 formula units, stress-free: the element X changes"], "method": "Plane-wave PAW DFT in our DFT code, at 0 K, in a neutral periodic cell of 48 formula units, Al24Sc16Hf6N48, with a smooth cutoff centred at 570 eV (510 in HSE06). Structures were searched with the learned potential PET-MAD, and relaxed on the forces of r²SCAN+rVV10. The cations are in one fixed quasi-random arrangement. Vacancies and guest anions are on the lowest sites that a search of the stress-free phase found. The cell's a and c are relaxed, and it keeps its hexagonal shape. Values in r²SCAN, PBEsol, LDA and HSE06 are each relaxed again in that functional, on its own lattice. Gaps are between the last filled and the first empty level on four k-points that include Γ, after a search for lower electronic states. Optical permittivities and Born charges are by perturbation theory, on k-points that our DFT code refines. The ions' harmonic response, the stiffness and the Berry phases are by finite differences on the k-point (¼, ¼, ¼), and in HSE06 on those four points.", "definitions": "Permittivities are relative and at fixed strain, stiffnesses are at fixed field, and piezoelectric constants are the proper ones. All are those of one domain, with no part from moving walls, hopping defects or a change of phase. Axis 3 is c, from a cation to the anion that it bonds along c, and the tensors are averaged about it. d33f = e33/C33 and e31f = e31 − e33·C13/C33 are a clamped film's, kt² = e33²/(e33² + ε₀·ε33·C33), and the sound speed is the longitudinal one at open circuit. The effective polar frequency is that at which one vibration with all the Born charges' strength would give the ions' part of the permittivity. The shifts are means along axis 3, for a field or a strain along it, and linearity is tested only there. Coordinations are Hoppe's effective ones.", "known_errors": ["Mean errors of r²SCAN+rVV10 against measurements at room temperature, with marks that were set beforehand: undoped wurtzites' stiffness, 5% on 15 values (mark 10%); undoped wurtzites' piezoelectric constants, 17% on 6 values (mark 20%); undoped wurtzites' static permittivity, 8% on 5 values (mark 15%); AlScN's stiffness, 5% on 14 values (mark 10%) and 8% on 6 changes with doping (mark 50%); AlScN's piezoelectric constants e, 10% on 11 values (mark 20%) and 22% on 2 changes with doping (mark 50%); AlScN's piezoelectric constants d, 13% on 7 values (mark 30%); d33 in wurtzite alloys other than AlScN, 57% on 4 values (mark 30%), which misses; their gain in d33, 37% on 6 changes with doping (mark 50%); AlN alloys' coupling, 36% on 7 values (mark 30%) and 65% on 2 changes with doping (mark 50%), which misses; AlN alloys' sound speed, 6% on 5 values (mark 7%) and 20% on 3 changes with doping (mark 50%); AlN alloys' static permittivity, 19% on 8 values (mark 20%); wurtzites' optical permittivity, 12% on 11 values (mark 10%) and 37% on 5 changes with doping (mark 50%), which misses.", "For AlN and its alloys alone, the sizes were off by these amounts: static permittivity −35 to +15% (9 values); constants e −13 to +24% (14 values); constants d −22 to +28% (9 values); coupling −4 to +94% (7 values); stiffness −16 to +14% (19 values); optical permittivity −6 to −3% (3 values).", "Most alloys' measured values are films' or resonators', and laboratories differ by up to about half, so that error may not all be the method's. Strained films, GaN's piezoelectric constants and hosts other than AlN, GaN and ZnO weren't checked against measurements.", "Against denser k-meshes, in three alloys, the semilocal permittivities, stiffnesses and e33 moved by 0.2% at most, and the shears' e by under 2%.", "In 8 polar cells VASP, along our DFT code's patterns of shifts, differed on average by 12.6% in the ions' part of ε33, 1.2% in e33 and 0.3% in C33.", "In 12 nitride alloys, the standard deviation between two or three quasi-random arrangements was 0 to 8% in e33, 1 to 12% in d33f and 0 to 5% in ε33."], "doubts": ["Some of these results are doubtful; see the notes after them."], "phases": {"wurtzite": {"static_permittivity_33": {"r²SCAN+rVV10": 19.16, "r²SCAN": 18.99, "PBEsol": 22.42, "LDA": 22.88, "HSE06": 19.07}, "static_permittivity_11": {"r²SCAN+rVV10": 10.16, "r²SCAN": 10.2, "PBEsol": 10.84, "LDA": 10.7, "HSE06": 9.91}, "optical_permittivity_33": {"r²SCAN+rVV10": 5.74, "r²SCAN": 5.7, "PBEsol": 6.41, "LDA": 6.42, "HSE06": 5.38}, "optical_permittivity_11": {"r²SCAN+rVV10": 5.36, "r²SCAN": 5.33, "PBEsol": 5.86, "LDA": 5.86, "HSE06": 5.05}, "e33_C_per_m2": {"r²SCAN+rVV10": 3.42, "r²SCAN": 3.29, "PBEsol": 4.01, "LDA": 4.32, "HSE06": 3.44}, "e31_C_per_m2": {"r²SCAN+rVV10": -0.75, "r²SCAN": -0.7, "PBEsol": -0.84, "LDA": -0.91, "HSE06": -0.72}, "e15_C_per_m2": {"r²SCAN+rVV10": -0.11, "r²SCAN": -0.11, "PBEsol": -0.1, "LDA": -0.1, "HSE06": -0.1}, "d33_pm_per_V": {"r²SCAN+rVV10": 44.5, "r²SCAN": 40.3, "PBEsol": 83.3, "LDA": 99.9, "HSE06": 45.8}, "d31_pm_per_V": {"r²SCAN+rVV10": -15.4, "r²SCAN": -13.9, "PBEsol": -28.1, "LDA": -33.5, "HSE06": -15.6}, "d15_pm_per_V": {"r²SCAN+rVV10": -1.0, "r²SCAN": -1.0, "PBEsol": -0.9, "LDA": -0.9, "HSE06": -0.9}, "d33f_pm_per_V": {"r²SCAN+rVV10": 20.24, "r²SCAN": 19.27, "PBEsol": 29.15, "LDA": 31.26, "HSE06": 20.78}, "e31f_C_per_m2": {"r²SCAN+rVV10": -3.45, "r²SCAN": -3.2, "PBEsol": -4.71, "LDA": -5.33, "HSE06": -3.47}, "thickness_coupling_kt2_percent": {"r²SCAN+rVV10": 29.0, "r²SCAN": 27.4, "PBEsol": 37.1, "LDA": 40.0, "HSE06": 29.8}, "C33_GPa": {"r²SCAN+rVV10": 169, "r²SCAN": 171, "PBEsol": 138, "LDA": 138, "HSE06": 166}, "C11_GPa": {"r²SCAN+rVV10": 273, "r²SCAN": 272, "PBEsol": 262, "LDA": 276, "HSE06": 276}, "C12_GPa": {"r²SCAN+rVV10": 161, "r²SCAN": 156, "PBEsol": 161, "LDA": 174, "HSE06": 158}, "C13_GPa": {"r²SCAN+rVV10": 133, "r²SCAN": 130, "PBEsol": 133, "LDA": 142, "HSE06": 132}, "C44_GPa": {"r²SCAN+rVV10": 112, "r²SCAN": 110, "PBEsol": 110, "LDA": 116, "HSE06": 114}, "sound_speed_along_c_km_per_s": {"r²SCAN+rVV10": 7.25, "r²SCAN": 7.23, "PBEsol": 6.93, "LDA": 7.02, "HSE06": 7.22}, "gap_eV": {"r²SCAN+rVV10": 2.63, "r²SCAN": 2.71, "PBEsol": 2.02, "LDA": 1.88, "HSE06": 3.43}, "lattice_constants_A": {"r²SCAN+rVV10": [3.386, 4.786], "r²SCAN": [3.387, 4.814], "PBEsol": [3.404, 4.709], "LDA": [3.385, 4.636], "HSE06": [3.39, 4.787]}, "what_explains_them_in_r²SCAN+rVV10": {"c_over_a": 1.413, "mean_u": 0.4281, "least_and_most_buckling_of_a_column_A": [-0.01, 0.51], "volume_per_cation_site_A3": 23.76, "density_g_per_cm3": 4.528, "by_element": {"Al": {"coordination": 3.9, "bond_A": 1.909, "bader_charge_e": 2.49, "born_charge_11_33_e": [2.71, 2.83], "shift_against_N_pm_per_MV_per_cm": 0.42, "shift_against_N_pm_per_percent_of_strain": 1.64}, "Sc": {"coordination": 4.2, "bond_A": 2.106, "bader_charge_e": 1.89, "born_charge_11_33_e": [3.06, 3.51], "shift_against_N_pm_per_MV_per_cm": 0.7, "shift_against_N_pm_per_percent_of_strain": 2.05}, "Hf": {"coordination": 4.4, "bond_A": 2.083, "bader_charge_e": 2.34, "born_charge_11_33_e": [3.68, 4.47], "shift_against_N_pm_per_MV_per_cm": 0.61, "shift_against_N_pm_per_percent_of_strain": 1.75}, "N": {"coordination": 3.7, "bond_A": 1.98, "bader_charge_e": -2.17, "born_charge_11_33_e": [-2.83, -3.14]}}, "largest_shear_stress_that_the_held_shape_leaves_GPa": 1.2, "vacancies'_and_guest_anions'_sites": [{"what": "cation vacancy", "bonded_sites": ["N", "N", "N", "N"], "nearest_dopant_A": 3.1, "nearest_vacancy_A": 4.6}, {"what": "cation vacancy", "bonded_sites": ["N", "N", "N", "N"], "nearest_dopant_A": 3.1, "nearest_vacancy_A": 4.6}], "effective_polar_frequency_11_33_per_cm": [591, 388], "ions'_part_of_the_permittivity_33": {"linear": 13.42, "between fields of ±1 MV/cm": 13.43}, "with_the_ions_clamped": {"e33_C_per_m2": -0.29, "C33_GPa": 349}, "ions'_part_of_e33_C_per_m2": {"linear": 3.71, "between strains of ±0.5%": 3.72}}}}, "changes": {"from": "AlN with Sc on 33.3% of the cation sites, stress-free", "the wurtzite phase's static permittivity along c": {"r²SCAN+rVV10": 6.23, "r²SCAN": 6.1, "PBEsol": 8.51, "LDA": 9.12, "HSE06": 6.29, "methods_agree_on_the_sign": "yes"}, "the wurtzite phase's e33, in C/m²": {"r²SCAN+rVV10": 0.9, "r²SCAN": 0.88, "PBEsol": 1.32, "LDA": 1.47, "HSE06": 0.91, "methods_agree_on_the_sign": "yes"}, "the wurtzite phase's d33 with its plane clamped, in pm/V": {"r²SCAN+rVV10": 8.18, "r²SCAN": 7.95, "PBEsol": 14.63, "LDA": 15.97, "HSE06": 8.61, "methods_agree_on_the_sign": "yes"}, "the wurtzite phase's thickness coupling kt², in %": {"r²SCAN+rVV10": 8.0, "r²SCAN": 8.1, "PBEsol": 13.1, "LDA": 13.6, "HSE06": 8.4, "methods_agree_on_the_sign": "yes"}, "the wurtzite phase's C33, in GPa": {"r²SCAN+rVV10": -40, "r²SCAN": -42, "PBEsol": -47, "LDA": -49, "HSE06": -42, "methods_agree_on_the_sign": "yes"}}, "r²SCAN+rVV10_structure_of_the_wurtzite_phase": {"cell_A": [[10.158, 0.0, 0.0], [0.0, 11.729, 0.0], [0.0, 0.0, 9.572]], "fractional_positions": {"Al": "0.9985 0.0083 0.0094; 0.1658 0.2385 0.0171; 0.9885 0.1554 0.2527; 0.9914 0.0014 0.5096; 0.9939 0.1589 0.7625; 0.1553 0.9247 0.2589; 0.0029 0.4964 0.5134; 0.1616 0.9264 0.7574; 0.3429 0.1623 0.2625; 0.5085 0.4058 0.2741; 0.5123 0.2408 0.5055; 0.3443 0.5000 0.0190; 0.4979 0.7561 0.0071; 0.5096 0.9229 0.2628; 0.5090 0.7599 0.5091; 0.5028 0.9157 0.7536; 0.8347 0.2437 0.0089; 0.6668 0.1614 0.2580; 0.6688 0.0027 0.5122; 0.8325 0.2330 0.5074; 0.6732 0.1607 0.7584; 0.8299 0.9268 0.2606; 0.6627 0.6798 0.7581; 0.8340 0.9293 0.7552", "Sc": "0.1657 0.4117 0.2329; 0.9943 0.4956 0.9822; 0.1607 0.7555 0.9686; 0.1581 0.7526 0.5172; 0.3298 0.9988 0.0036; 0.4991 0.2535 0.9931; 0.3340 0.9886 0.4901; 0.3365 0.1610 0.7372; 0.5113 0.4207 0.7057; 0.3361 0.6821 0.2398; 0.3391 0.5049 0.4742; 0.3430 0.6713 0.7457; 0.6670 0.0014 0.9951; 0.8247 0.4081 0.2724; 0.8345 0.7623 0.9711; 0.6616 0.6694 0.2491", "Hf": "0.1571 0.2433 0.4817; 0.1760 0.4078 0.7541; 0.9959 0.6720 0.2292; 0.8291 0.4099 0.7183; 0.6602 0.4993 0.9811; 0.8313 0.7522 0.5150", "N": "0.9941 0.0008 0.2061; 0.1654 0.2286 0.2239; 0.9843 0.1540 0.4494; 0.1572 0.4161 0.4605; 0.9986 0.0038 0.7056; 0.1491 0.2377 0.6979; 0.0018 0.1706 0.9621; 0.1832 0.4053 0.9791; 0.9913 0.4921 0.2037; 0.1624 0.7698 0.2108; 0.9941 0.6495 0.4571; 0.1437 0.9246 0.4560; 0.0070 0.4884 0.7221; 0.1791 0.7696 0.7327; 0.9945 0.6650 0.0031; 0.1507 0.9339 0.9553; 0.3351 0.0008 0.2323; 0.5019 0.2440 0.2175; 0.3438 0.1681 0.4680; 0.4966 0.3957 0.4703; 0.3353 0.9890 0.7131; 0.5194 0.2396 0.7080; 0.3213 0.1707 0.9573; 0.4859 0.4227 0.9430; 0.3497 0.4947 0.2237; 0.5016 0.7728 0.2024; 0.3446 0.6876 0.4672; 0.5189 0.9177 0.4601; 0.3311 0.5000 0.6922; 0.5127 0.7611 0.7065; 0.3437 0.6597 0.9781; 0.4967 0.9082 0.9495; 0.6667 0.0036 0.2138; 0.8307 0.2338 0.2072; 0.6695 0.1613 0.4569; 0.8597 0.3932 0.4893; 0.6653 0.0026 0.7142; 0.8339 0.2261 0.7046; 0.6774 0.1727 0.9542; 0.8271 0.3965 0.9481; 0.6536 0.4879 0.2024; 0.8312 0.7704 0.2170; 0.6619 0.6858 0.4604; 0.8309 0.9295 0.4621; 0.6751 0.5204 0.7446; 0.8123 0.7709 0.7284; 0.6535 0.6765 0.9667; 0.8471 0.9367 0.9505"}}, "notes_on_the_results": {"doubts": ["The methods disagree widely on the wurtzite phase's d33 with its plane clamped, in pm/V: from 19.27 to 31.26."]}, "run_times": ["one phase's search with PET-MAD, and its r²SCAN+rVV10 relaxations in our DFT code, 2 runs (94 atoms): 450 to 2,374 s each on 8 vCPUs (AMD EPYC).", "r²SCAN+rVV10 relaxations and responses to fields and strains, for 1 phase, in our DFT code (94 atoms): 1,145 s on 16 vCPUs (AMD EPYC).", "the phases relaxed again in r²SCAN, in our DFT code, with steps from PET-MAD (94 atoms): 92 s on 8 vCPUs (AMD EPYC).", "r²SCAN relaxations and responses to fields and strains, for 1 phase, in our DFT code (94 atoms): 751 s on 16 vCPUs (AMD EPYC).", "the phases relaxed again in PBEsol, in our DFT code, with steps from PET-MAD (94 atoms): 72 s on 8 vCPUs (AMD EPYC).", "PBEsol relaxations and responses to fields and strains, for 1 phase, in our DFT code (94 atoms): 690 s on 16 vCPUs (AMD EPYC).", "the phases relaxed again in LDA, in our DFT code, with steps from PET-MAD (94 atoms): 73 s on 8 vCPUs (AMD EPYC).", "LDA relaxations and responses to fields and strains, for 1 phase, in our DFT code (94 atoms): 675 s on 16 vCPUs (AMD EPYC).", "HSE06 relaxations and responses to fields and strains, for 1 phase, in our DFT code (94 atoms): 169 s on one H200."]}